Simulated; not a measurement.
{"formula": "MgCrV(PO4)2(OH)2", "space_group": "P-1", "property": "relaxed structure and formation energy", "method": {"name": "r²SCAN+U (U = 1 eV on Cr and 1 eV on V)", "program": "dft", "known_error": "On oxides and halides with a U in our tests, it missed measured formation enthalpies by 0.03 eV per atom and volumes by 1% on average. Its competing phases and elements may have used any of our builds. Put on one zero, their energies agreed within 0.13 meV per atom in nine of ten, but about one magnetic run in fifty ended in another state."}, "notes": ["A learned potential took the relaxation's first steps, and DFT finished it. No distortion of lower symmetry was looked for, except any that an order of spins or orbitals brings, so the crystal may be unstable against one.", "The hull is built from a list of measured and predicted phases of these elements, in the same method. Most of those were relaxed by a learned potential and then loosely by DFT, which in a few left the potential's cell as it was.", "The energies of the metals with a U, and of O₂, F₂ and Cl₂, each have a shift that is fitted to measured formation enthalpies.", "A label such as O1 counts that element's sites, in the structure's order.", "Our list of phases has no other structure of this formula, so none was compared.", "The relaxed crystal is itself among the listed phases, one from the Materials Project.", "Its gap is called direct or indirect in the zone of the magnetic cell, which is twice as large as the crystal's primitive cell and folds its bands.", "In our tests on oxides, the gap in r²SCAN with a U missed measured ones by 0.5 eV on average, and was about as often too wide as too narrow.", "r²SCAN+U can choose the wrong magnetic order, or give one to a crystal that really has none."], "caution": "Some of these results are doubtful; see the notes after them.", "values": {"formation_energy_eV_per_atom": -2.408, "energy_above_hull_meV_per_atom": 0, "band_gap_eV": 1.6, "gap_is_direct": false, "least_direct_gap_eV": 1.61, "density_g_per_cm3": 3.33, "volume_Å3_per_atom": 10.3, "magnetic_order": "antiferromagnetic", "kind_of_order_is_decided_in_this_method": true, "net_moment_μB_per_formula_unit": 0.0, "dimensions_of_bonding": 3, "is_polar": false, "nearest_neighbours_Å": {"H–O": 0.98, "P–O": 1.52, "Cr–O": 1.97, "V–O": 1.98, "Mg–O": 2.02}, "neighbours": {"Mg": "6 O (2 at 2.02, 2 at 2.06 and 2 at 2.09 Å) [MgO₆ octahedron, angles 78 to 102°]", "Cr": "6 O (2 at 1.97, 2 at 1.98 and 2 at 2.00 Å) [CrO₆ octahedron, angles 82 to 98°]", "V": "6 O (2 at 1.98, 2 at 1.99 and 2 at 2.11 Å) [VO₆ octahedron, angles 85 to 95°]", "H": "1 O at 0.98 Å, facing 1 O at 1.90 Å (O–H···O 156°)", "P": "4 O (1 at 1.52, 1 at 1.53 and 2 at 1.55 Å)", "O1": "1 H at 0.98 Å, 1 Cr at 2.00 Å, 1 Mg at 2.09 Å and 1 V at 2.11 Å", "O2 and O3": "1 P at 1.55 Å, 1 Cr at 1.97 to 1.98 Å and 1 Mg at 2.02 to 2.06 Å", "O4 and O5": "1 P at 1.52 to 1.53 Å and 1 V at 1.98 to 1.99 Å (P–O–V 135 to 149°)"}, "shortest_distances_of_other_pairs_Å": {"Mg–Cr": 2.68, "Cr–V": 3.7, "Mg–V": 3.74}, "lowest_mixture_of_other_formulas": [{"formula": "VPO4·H2O", "space_group": "C2/c", "share_of_atoms": 0.353, "formation_energy_eV_per_atom": -2.11, "structure_is_by_analogy": true}, {"formula": "Mg7(HPO4)4(PO4)2", "space_group": "P-1", "share_of_atoms": 0.201, "formation_energy_eV_per_atom": -2.645, "structure_is_from": "the Materials Project"}, {"formula": "Mg3Cr4(PO4)6", "space_group": "P-1", "share_of_atoms": 0.181, "formation_energy_eV_per_atom": -2.644, "structure_is_from": "OQMD"}, {"formula": "MgV2(PO4)2(OH)2", "space_group": "P-1", "share_of_atoms": 0.167, "formation_energy_eV_per_atom": -2.43, "structure_is_from": "the Materials Project"}, {"formula": "Cr2O3", "space_group": "R-3c", "share_of_atoms": 0.098, "formation_energy_eV_per_atom": -2.375, "structure_is_from": "the Materials Project"}], "energy_above_that_mixture_meV_per_atom": -14}, "structure": {"cell": {"a": 5.135, "b": 5.362, "c": 7.251, "alpha": 110.6, "beta": 107.93, "gamma": 92.81}, "sites": [["Mg", "1a", 0, 0, 0], ["Cr", "1c", 0, 0.5, 0], ["V", "1f", 0.5, 0, 0.5], ["H", "2i", 0.0164, 0.1406, 0.6918], ["P", "2i", 0.3864, 0.5989, 0.7469], ["O", "2i", 0.1239, 0.8578, 0.2422], ["O", "2i", 0.1977, 0.6897, 0.8803], ["O", "2i", 0.3067, 0.3194, 0.1022], ["O", "2i", 0.3129, 0.2904, 0.6359], ["O", "2i", 0.3437, 0.7502, 0.6013]], "relaxed_in": "r²SCAN+U (U = 1 eV on Cr and 1 eV on V)", "before_relaxation": {"source": "a calculated one from the Materials Project", "space_group": "P-1", "cell": {"a": 5.188, "b": 5.43, "c": 7.366, "alpha": 110.66, "beta": 107.54, "gamma": 93.17}, "sites": [["Mg", "1a", 0, 0, 0], ["Cr", "1c", 0, 0.5, 0], ["V", "1f", 0.5, 0, 0.5], ["H", "2i", 0.0208, 0.1458, 0.6925], ["P", "2i", 0.3892, 0.6009, 0.7484], ["O", "2i", 0.1212, 0.858, 0.2431], ["O", "2i", 0.205, 0.6925, 0.8844], ["O", "2i", 0.3037, 0.3194, 0.1056], ["O", "2i", 0.3136, 0.293, 0.6377], ["O", "2i", 0.3452, 0.7527, 0.6055]]}}, "notes_on_the_results": {"notes": ["Through its 6 O, Mg shares faces with 2 Cr, and corners with 2 V and 4 P. Through its 6 O, Cr shares faces with 2 Mg, and corners with 2 V and 4 P. Through its 6 O, V shares corners with 2 Mg, 2 Cr and 4 P. Through its 4 O, P shares corners with 2 Mg, 2 Cr and 2 V.", "The formation energy is relative to hcp Mg, Cr's fitted energy, V's fitted energy, H₂ molecules, black P (measured enthalpies usually start from red P or else from white P, which lies higher) and O₂'s fitted energy.", "Occupations of the d shells' natural orbitals, out of 1 for each spin, with U = 1 eV on Cr and 1 eV on V: Cr, majority 0.99, 0.98 × 2, 0.31, 0.28 and minority 0.24, 0.22, 0.09, 0.08, 0.06; V, majority 0.99 × 2, 0.24, 0.20, 0.13 and minority 0.20, 0.18, 0.10, 0.06, 0.05.", "The electrons with a U may settle in several states, and this is the lowest that a search found in this cell."]}, "run_times": {"relaxation_and_ground_state": ["The learned potential PET-OMat, first guess at the structure, which DFT may not use (17 atoms): 7 s on 4 vCPUs (Intel Xeon).", "r²SCAN+U single point, 3 runs (spin-polarised): from 9 s (34 atoms, 18 k-points, light settings) to 34 s (17 atoms, 60 k-points) on 4 vCPUs, summing to 70 s.", "r²SCAN+U single point, 3 runs (17 atoms, spin-polarised): from 6 s (60 k-points) to 25 s (240 k-points) on 16 vCPUs (AMD EPYC), summing to 51 s.", "r²SCAN+U search for the lowest filling of the orbitals, 2 runs (spin-polarised, light settings): 29 s (34 atoms, 8 k-points) and 1.9 min (17 atoms, 18 k-points) on 4 vCPUs (Intel Xeon).", "r²SCAN+U relaxation (17 atoms, 60 k-points, spin-polarised, 7 steps): 12 s on 16 vCPUs (AMD EPYC).", "r²SCAN+U single point (17 atoms, 60 k-points, light settings): 9 s on 4 vCPUs (Intel Xeon).", "r²SCAN+U single point, 21 runs (spin-polarised): from 6 s (17 atoms, 72 k-points, light settings) to 71 s (34 atoms, 120 k-points) on 16 vCPUs (Intel Xeon), summing to 5.5 min.", "r²SCAN+U single point with band energies, 2 runs (34 atoms, 120 k-points, spin-polarised): 26 s (bands at 38 k-points) and 3.4 min (bands at 111 k-points) on 16 vCPUs.", "Together these used 3.0 vCPU-hours."]}}